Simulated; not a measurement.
{"formula": "CsTl2BrF2", "space_group": "P2_1/m", "property": "relaxed structure and formation energy", "method": {"name": "r²SCAN+rVV10", "program": "our DFT code"}, "notes": ["A learned potential took the relaxation's first steps, and DFT finished it. No distortion of lower symmetry was looked for, except any that an order of spins or orbitals brings, so the crystal may be unstable against one.", "The values with spin–orbit coupling rest on a further run, with no atom moved. All the others leave it out. In our tests on six compounds, our DFT code and VASP differed by 0.01 eV per atom on average in the coupling's effect on the formation energy.", "The hull is built from a list of measured and predicted phases of these elements, in the same method. Most of those were relaxed by a learned potential and then loosely by DFT, which in a few left the potential's cell as it was.", "Without spin–orbit coupling, which lowers free atoms of Tl, Pb, Bi and Po, the cohesive energy is too high.", "A label such as Tl1 counts that element's sites, in the structure's order.", "The formation energy is relative to bcc Cs, hcp Tl, solid Br₂ and F₂ molecules.", "Our list of phases has no other structure of this formula, so none was compared.", "Without spin–orbit coupling, the gap in r²SCAN+rVV10 of a halide of Tl or Pb is typically about 10% too narrow.", "With spin–orbit coupling a gap in r²SCAN+rVV10 is usually too narrow, so it needn't be nearer the real one than the gap without."], "structure": {"cell": {"a": 7.344, "b": 6.288, "c": 7.794, "beta": 105.05}, "sites": [["Cs", "2e", 0.1882, 0.25, 0.4553], ["Tl", "2e", 0.088, 0.25, 0.9578], ["Tl", "2e", 0.5994, 0.25, 0.1448], ["Br", "2e", 0.6657, 0.25, 0.7492], ["F", "4f", 0.1451, 0.5085, 0.7517]], "relaxed_in": "r²SCAN+rVV10", "before_relaxation": {"source": "a calculated one from the Alexandria database", "space_group": "P2_1/m", "cell": {"a": 7.803, "b": 6.591, "c": 8.229, "beta": 108.33}, "sites": [["Cs", "2e", 0.1906, 0.25, 0.4555], ["Tl", "2e", 0.0929, 0.25, 0.9358], ["Tl", "2e", 0.6207, 0.25, 0.1466], ["Br", "2e", 0.6694, 0.25, 0.7706], ["F", "4f", 0.137, 0.5047, 0.736]]}}, "values": {"formation_energy_eV_per_atom": -1.911, "energy_above_hull_meV_per_atom": 35, "cohesive_energy_eV_per_atom": 3.37, "band_gap_eV": 3.61, "gap_is_direct": false, "least_direct_gap_eV": 3.76, "density_g_per_cm3": 6.3, "volume_Å3_per_atom": 28.96, "magnetic_order": "none", "formation_energy_with_spin_orbit_eV_per_atom": -1.859, "band_gap_with_spin_orbit_eV": 3.43, "least_direct_gap_with_spin_orbit_eV": 3.57, "dimensions_of_bonding": 3, "is_polar": false, "nearest_neighbours_Å": {"Tl–F": 2.39, "Cs–F": 2.91, "Tl–Br": 3.11}, "neighbours": {"Cs": "4 F (2 at 2.91 and 2 at 2.97 Å), 3 Br (1 at 3.66 and 2 at 3.80 Å) and 1 Tl at 3.75 Å", "Tl1": "2 F at 2.40 Å (85° apart) and 1 Br at 3.11 Å [TlF₂Br trigonal pyramid]", "Tl2": "2 F at 2.39 Å (79° apart) and 1 Br at 3.24 Å [TlF₂Br trigonal pyramid]", "Br": "2 Tl at 3.11 and 3.24 Å (83° apart) and 3 Cs (1 at 3.66 and 2 at 3.80 Å)", "F": "2 Tl at 2.39 and 2.40 Å (118° apart) and 2 Cs at 2.91 and 2.97 Å"}, "shortest_distances_of_other_pairs_Å": {"Tl–Tl": 3.53}, "lowest_mixture_of_other_formulas": [{"formula": "TlF", "space_group": "Pbcm", "share_of_atoms": 0.667, "formation_energy_eV_per_atom": -1.889, "structure_is_from": "the Materials Project"}, {"formula": "CsBr", "space_group": "Pm-3m", "share_of_atoms": 0.333, "formation_energy_eV_per_atom": -2.06, "structure_is_from": "the Materials Project"}], "energy_above_that_mixture_meV_per_atom": 35}, "notes_on_the_results": {"notes": ["Through its 1 Br and 2 F, each Tl shares corners with 3 Tl (Tl–F/Br–Tl 83 to 118°). That count leaves out Cs.", "No moments survive from a start with parallel spins.", "The band gap is indirect, from the zone-boundary point k = (0.5, 0, −0.5) to a point near k = (0, 0.22, 0.5). The least direct gap lies at a point near k = (0.07, 0.21, −0.48). Here k is in the reciprocal axes of the conventional cell."], "on_the_method": {"known_error": "On compounds with a large volume per atom in our tests, it missed measured formation enthalpies by 0.06 eV per atom and volumes by 1.7% on average. Its competing phases and elements may have used any of our builds. Put on one zero, their energies agreed within 0.13 meV per atom in nine of ten, but about one magnetic run in fifty ended in another state."}}, "run_times": {"relaxation_and_ground_state": ["The learned potential PET-MAD, first guess at the structure, which DFT may not use (12 atoms): 12 s on 4 vCPUs (Intel Xeon).", "Our DFT code, r²SCAN+rVV10 single point, 2 runs (12 atoms, 24 k-points): 15 s and 24 s (spin-polarised) on 4 vCPUs (Intel Xeon).", "Our DFT code, r²SCAN+rVV10 single point (12 atoms, 120 k-points): 7 s on 16 vCPUs (AMD EPYC).", "Our DFT code, r²SCAN+rVV10 relaxation (12 atoms, 24 k-points, 6 steps): 7 s on 16 vCPUs (AMD EPYC).", "Our DFT code, r²SCAN+rVV10 single point with band energies (12 atoms, 24 k-points, bands at 76 k-points): 8 s on 16 vCPUs (AMD EPYC).", "Our DFT code, r²SCAN+rVV10 single point with band energies, 2 runs (12 atoms, 24 k-points): 16 s (bands at 25 k-points) and 45 s (bands at 26 k-points) on 4 vCPUs (Intel Xeon).", "Our DFT code, r²SCAN+rVV10+SOC single point with band energies, 2 runs (12 atoms, 24 k-points): 9 s (bands at 16 k-points) and 9 s (with a search for the band edges over many further k-points) on 16 vCPUs (AMD EPYC).", "Together these used 18 vCPU-minutes."]}}